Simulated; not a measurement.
{"formula": "MoO3", "space_group": "Pnma", "property": "point defect", "of": {"defect": "N on O's site", "site": ["O", "4c", 0.2256, 0.25, 0.0345]}, "method": {"name": "r²SCAN+rVV10 supercell at one k-point, searched from several starting structures in PBEsol, corrected for its size, and set against HSE06's band edges, with the energies of the states that are stable or nearly so from a larger supercell of 256 atoms", "program": "VASP 6.6.1, with our DFT code for the band edges and the permittivity, and pydefect 0.10.1 for the correction", "known_error": "Twenty-four acceptors' levels were 0.26 eV from measured ones on average, and mostly too deep; formation energies were 0.5 eV off for Schottky and Frenkel pairs, nearly all in halides, and a like calculation of neutral oxygen vacancies was 0.8 eV off; those tests had no larger supercell, with which 21 acceptors' error fell from 0.22 to 0.16 eV."}, "notes": ["The remaining notes are on the crystal's structure and ground state.", "A real form can lie above another if it is made at high pressure or temperature. DFT can also misrank two forms, as r²SCAN puts rutile above anatase, and hcp Co above bcc.", "The gap in r²SCAN+rVV10 is typically 20 to 30% too narrow, by our tests."], "caution": "Some of these results are doubtful; see the notes after them.", "structure": {"cell": {"a": 13.767, "b": 3.677, "c": 3.906}, "sites": [["Mo", "4c", 0.105, 0.25, 0.0779], ["O", "4c", 0.0889, 0.25, 0.5206], ["O", "4c", 0.2256, 0.25, 0.0345], ["O", "4c", 0.4338, 0.25, 0.4999]], "relaxed_in": "r²SCAN+rVV10", "starting_structure": "a measured one from the Crystallography Open Database"}, "values": {"host_band_gap_eV": 3.27, "stable_charges": [3, 2, 1, -1], "further_charges_may_be_stable": true, "transition_levels": [{"charges": "+3/+2", "above_valence_band_eV": 1.49, "below_conduction_band_eV": 1.78}, {"charges": "+2/+1", "above_valence_band_eV": 1.59, "below_conduction_band_eV": 1.69}, {"charges": "+1/-1", "above_valence_band_eV": 2.06, "below_conduction_band_eV": 1.21}], "formation_energy_with_fermi_level_at_valence_band_top_eV": {"+3": -0.55, "+2": 0.95, "+1": 2.53, "-1": 6.65}, "formation_energy_with_fermi_level_in_mid_gap_eV": 4.17, "growth_for_these_energies": {"chemical_potentials_from_elements_at_0_K_eV": {"N": -1.03, "O": -0.81}, "in_equilibrium_with": ["N₂ gas at 1000 K and 1 bar", "solid Mo₉O₂₆ from the Materials Project"]}, "unpaired_electrons": {"+3": 0, "+2": 1, "+1": 0, "-1": 0}}, "ground_state": {"method": "r²SCAN+rVV10", "program": "our DFT code", "energy_above_hull_meV_per_atom": 24, "magnetic_order": "none"}, "notes_on_the_results": {"notes": ["Charges from +3 to −1 were calculated, in a supercell of 128 atoms whose images lie 10.7 Å apart. There, at one mean-value k-point, away from Γ, VASP relaxed 90 defect structures with PBEsol, and then, with r²SCAN+rVV10, the best at each charge that the defect held. A relaxation stops, often at its first step in the second functional, once it is predicted to gain under 4 meV more in the first or 8 meV in the second, and that gain is counted. One that runs out of steps may have up to 50 meV left. The size correction (after Kumagai and Oba) uses a static permittivity of 7 to 29 by axis. Each of three sites of O had its own search through the charges. The numbers here are for the site O2, on which the defect costs least in r²SCAN+rVV10, to within 0.05 eV, at a charge of +1.", "Aligned by the mean electrostatic potential, HSE06's valence-band top lies 0.65 eV below r²SCAN+rVV10's, and its conduction-band bottom 0.31 eV above r²SCAN+rVV10's, whose gap is 2.32 eV with the supercell's settings. Unless it is said below, a deep level stays put while those edges move, so its depth changes by that edge's shift.", "With r²SCAN+rVV10, VASP also relaxed the states that are stable or nearly so in a larger supercell, of 256 atoms whose images lie 15.6 Å apart, and corrected them likewise. That changed their energies by +0.22 eV at +3, +0.15 eV at +2, 0.00 eV at +1, −0.02 eV at 0 and 0.00 eV at −1. The results include those changes, while the structures and any other state's energy are the first cell's. Counting from the valence-band top, the first cell alone gave (+3/+2) at 1.56 eV; (+2/+1) at 1.73 eV; (+1/−1) at 2.06 eV. A still larger cell might move (+2/+1) by up to as much again, either way.", "The level (+1/−1) takes more than one electron at once (negative U), and there the charge 0 lies 0.32 eV higher with its electron self-trapped (and its self-interaction taken out).", "At a charge of −1, it has 1 Mo at 1.64 Å, where O had 1 Mo at 1.67 Å. At a charge of +1, it has 1 O at 1.26 Å and 1 Mo at 1.81 Å, where O had 1 Mo at 1.67 Å, and lies 0.9 Å off the site, and one O atom has moved 0.7 Å towards the defect's site. At a charge of +2, with one unpaired electron and 68% of the atoms' spin on one N and one O, it has 1 O at 1.23 Å, where O had 1 Mo at 1.67 Å (of which 1 Mo is now 1.94 Å away), and lies 0.8 Å off the site, and one O atom has moved 0.8 Å towards the defect's site. At a charge of +3, it has 1 O at 1.13 Å, where O had 1 Mo at 1.67 Å (of which 1 Mo is now 1.92 Å away), and one O atom has moved 2.2 Å towards the defect's site.", "By these energies the crystal can't form from O₂ at 1000 K and 1 bar (−1.10 eV for O), so the growth that needs the least of that gas is taken, whether or not it is the best.", "The levels on the other sites are only for information, and are from r²SCAN+rVV10's energies in the first supercell, counted from HSE06's valence-band top. On O3 it costs 0.52 eV more in mid-gap, and has (+3/+2) at 0.51 eV; (+2/+1) at 1.44 eV; (+1/0) at 1.46 eV; (0/−1) at 1.80 eV. On O1 it costs 0.10 eV more in mid-gap, and has (+3/+2) at 1.32 eV; (+2/+1) at 1.79 eV; (+1/−1) at 1.97 eV.", "These further numbers aren't settled. The distortion that traps the electron costs 0.54 eV, so that its light would peak at 1.84 eV.", "With the Fermi level at the valence-band top, the formation energy is 4.91 eV at a charge of 0. By these runs that charge is never stable.", "With the Fermi level less than 0.18 eV above the valence-band top its energy is below zero, so it would form until it had pushed the Fermi level back.", "The charge +2 is stable by only 0.05 eV, which is within this method's error, so it may not be stable at all. No charge more positive than +3 was calculated, though it may reach one, so a level may be missing, and the formation energy too high. Only the nearest neighbours are listed, so longer bonds may be left out. An element's sites are numbered in the order in which the structure lists them. In such a compound of Mo, HSE06's gap may be too wide as well as too narrow, and the levels' depths err with it. The edges' error also passes into the formation energies of charged states, and of those with a shallow or localised carrier.", "The remaining notes are on the crystal's structure and ground state.", "The crystal lies 24 meV per atom above another structure of this formula, in space group P2_1/c."]}, "run_times": {"this_property": ["Our DFT code, r²SCAN single point, 2 runs (16 atoms): 12 s (50 k-points) and 14 s (196 k-points) on 4 vCPUs (Intel Xeon).", "Our DFT code, r²SCAN single point with band energies, 3 runs (16 atoms): from 7 s (50 k-points, bands at 8 k-points) to 12 s (120 k-points, bands at 4 k-points) on 4 vCPUs, summing to 29 s.", "Our DFT code, HSE06 single point with band energies (16 atoms, 50 k-points, bands at 5 k-points): 41 s on 16 vCPUs (AMD EPYC).", "Our DFT code, r²SCAN DFPT Γ-point phonons, permittivity and Born charges with their ground state (16 atoms, 50 k-points, further k-points of its own for the field's response): 2.6 min on 4 vCPUs (Intel Xeon Platinum 8488C).", "pydefect, finite-size charge corrections, 108 runs: 2 to 6 s each on 4 vCPUs (AMD EPYC), summing to 6.8 min.", "Its runs, timed or not, include those on the perfect crystal, and any on an element, but not those behind its hull of competing phases."]}}